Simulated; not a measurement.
{"formula": "Mg2AgAu2", "space_group": "C2/m", "property": "electric field gradients and quadrupole couplings", "method": {"name": "r²SCAN", "program": "dft", "known_error": "These runs use's own PAW data, which differ from the ground state's."}, "notes": ["The gradients are for atoms at rest. Vzz is the tensor's principal value of largest size. A coupling is the size of eQVzz/h, for the isotope's tabulated quadrupole moment Q (Stone, IAEA, INDC(NDS)-0833, 2021).", "Spin–orbit coupling is left out, which can move the gradients at and beside Au. In our tests it moved some heavy elements' by next to nothing, and Bi's in Bi₂Se₃ by over half."], "caution": "Some of these results are doubtful; see the notes after them.", "structure": {"cell": {"a": 7.717, "b": 4.747, "c": 5.252, "beta": 114.53}, "sites": [["Mg", "4i", 0.393, 0, 0.1967], ["Ag", "2a", 0, 0, 0], ["Au", "4i", 0.2087, 0, 0.6195]], "relaxed_in": "r²SCAN", "starting_structure": "a calculated one from the Alexandria database"}, "values": {"sites": {"Mg": {"Vzz_1e21_V_per_m2": 0.3, "asymmetry": 0.02, "isotope": "25Mg", "quadrupole_coupling_size_MHz": 1.46, "highest_NQR_line_MHz": 0.439}, "Ag": {"Vzz_1e21_V_per_m2": -6.11, "asymmetry": 0.42}, "Au": {"Vzz_1e21_V_per_m2": 3.56, "asymmetry": 0.75, "Vzz_axis": "at 37° to its shortest bond (to Mg)", "isotope": "197Au", "quadrupole_coupling_size_MHz": 47.0, "highest_NQR_line_MHz": 25.6}}}, "ground_state": {"method": "r²SCAN", "program": "dft", "energy_above_hull_meV_per_atom": 100, "magnetic_order": "none"}, "notes_on_the_results": {"notes": ["At Au, a coarser mesh of k-points changes the gradient by 9%.", "By Löwdin's projections in the DFT code, Au's d orbitals hold 9.81 electrons, and dxy + dx²−y² − (dxz + dyz)/2 − dz² is 0.00, with z along the axis of Vzz. These counts move charge from anions to cations, so they compare only between sites with like neighbours, and to about 0.03 electron. A positive imbalance makes Vzz more positive, but uneven p orbitals, which aren't counted, often outweigh it.", "The gradient at Au is less sure than the known error says. Those of linear gold(I) were 11 to 38% too small, and those of square-planar gold(III) up to 1.9 mm/s off, most of all where the measured one is near zero.", "At Mg and Ag, a coarser mesh of k-points may change the gradient by up to a quarter, or by 0.04 × 10²¹ V/m² where it is small."]}, "run_times": {"this_property": ["r²SCAN single point with electric field gradients (5 atoms, 4,608 k-points): 2.2 min on 4 vCPUs (Intel Xeon).", "r²SCAN single point with electric field gradients on a coarser k-mesh as a check (5 atoms, 2,156 k-points): 93 s on 4 vCPUs (Intel Xeon).", "r²SCAN single point (5 atoms, 1,089 k-points): 67 s on 4 vCPUs (Intel Xeon).", "Together these used 19 vCPU-minutes."]}}